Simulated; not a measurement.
{"material": "amorphous SiO₂/largely crystalline HfO₂ with an oxide layer of 50% Dy and 50% Zr, at 10.9×10¹⁴ cations/cm²", "family": "thinner and thicker dipole layers between amorphous silica and largely crystalline hafnia", "design": {"dopant": "Dy", "codopant": "Zr", "share": 50, "cations": 12}, "added_cations_1e14_per_cm2": {"Dy": 5.44, "Zr": 5.44}, "method": "Learned potentials made this structure. NEP89 quenched the two films, and PET-MAD relaxed them, and then, with every mass set to 25 u, melted the middle of the stack at 5000 K, held it at 3200 K for 4.5 ps, cooled it to 1400 K in 9 ps and then to 100 K, and relaxed it. r²SCAN in our DFT code at 500 eV (PAW, Γ point, dipole correction) then relaxed it for up to 12 steps, towards 0.12 eV/Å. Atoms tagged 0 stayed where the potentials put them, and those tagged 2 moved as one body. The undoped stacks' and crystalline oxides' values were calculated beforehand in our DFT code, with the same PAW files. A threshold shift is the vacuum step of a blank, which is the same stack with a layer of HfO₂, less this stack's. The learned potential is poor for open 4f shells, so it melted Y in place of Dy, and only the DFT relaxation tells the two apart. There Dy is trivalent, with its 4f electrons held in the core, so their levels are left out of the gap. The blank's layer has as many cations as this one. What HSE06 adds to the blank is taken from a blank with eight. No cell was tested for whether bonds still join the silica to the hafnia.", "check_against_measurements": "At this dose the method failed its check. With La, Al and Y, mean shifts from the blank were 0.37 V off, where predicting no shift gives 0.29, though the three came out in the measured order. From the stack with no layer, which wasn't the check's zero, they were 0.20 V off. The measured values were interpolated or scaled from other doses, and the other elements and quantities are unchecked at this one. Measured with Dy alone, in other stacks: about −0.25 V from a 1 nm cap, of which an unknown share reached the interface (Van Elshocht et al., Journal of Vacuum Science and Technology B 27, 209, 2009). No measured shift was compared for Zr.", "limits": "There is no silicon channel, gate metal or fixed charge, and the layer was put at the interface by hand. The potentials have no explicit long-range electrostatics. PET-MAD's energies favour large dipoles more than r²SCAN's do, so it probably exaggerates differences between layers. The slab's free faces can set its gap. The melt's height is fixed by an assumed volume for each oxide, which the added thickness mostly repeats.", "note": "This is one small glass. Its step scatters from glass to glass by 0.6 to 1.2 V, depending on the layer, so only the mean of many is a prediction. A state's shares are as our DFT code divides it among the atoms, and another division would give other shares.", "caution": "Some of these results are doubtful; see the notes after them.", "zero_of_the_shifts": "The blank only adds HfO₂ to HfO₂, which should shift nothing, yet its vacuum step lies 0.41 ± 0.05 V from that of the stack with no layer, for an unknown cause. So the zero of these shifts is unsure by about that much, and those from the blank were mostly more negative than the measured ones. This layer's mean shift is negative from the blank and positive from the stack with no layer, so the calculation doesn't show which way it moves a threshold.", "threshold_shift_of_all_cells_V": {"mean": -0.297, "standard_error": 0.068, "cells": 128, "mean_from_the_stack_with_no_layer": 0.113}, "r2SCAN": {"vacuum_step_hafnia_less_silica_eV": -1.264, "slab_gap_eV": 4.274, "highest_filled_state_shares": {"Si": 0.0, "O": 0.95, "Hf": 0.05, "Zr": 0.0, "Dy": 0.0}, "lowest_empty_state_shares": {"Si": 0.01, "O": 0.43, "Hf": 0.14, "Zr": 0.31, "Dy": 0.1}, "threshold_shift_V": 0.218, "largest_force_left_eV_per_angstrom": 0.061, "dopants": {"Dy": {"effective_coordination_number": 6.27, "oxygen_bond_angstrom": 2.318, "share_of_its_oxygens_on_Si": 0.41, "share_of_its_oxygens_on_Hf": 0.38}, "Zr": {"effective_coordination_number": 5.08, "oxygen_bond_angstrom": 2.062, "share_of_its_oxygens_on_Si": 0.52, "share_of_its_oxygens_on_Hf": 0.26}}, "Si_O_Si_bridges": 37, "oxygens_on_one_Si": 22, "O_O_bonds": 0}, "structure_from_the_learned_potentials": {"cell_angstrom": [10.5, 10.5, 31.0], "elements": "Si O O Si Si Si Si O O Si Si O Si O O O O O O Si O O Si O O O O Si O Si O Si O O O O O O Si O O O Si O Si O Si Si O Si O Si Si O O Si O O O O O O O Si O Si O O O O O O O O O Hf Hf Hf O O O Hf O Hf O Hf O Hf Hf Hf O O O Hf O O Hf Hf O O Hf Hf O O O Hf O O Hf O O Hf O O O O O Hf Hf O O Hf O O Hf O O Hf Hf O O O O O O O O O O O Hf O O O O O Zr O Zr O O Zr Dy Zr O O O O O O O O Dy Dy Zr O O O O Zr O O Dy Dy O O Dy", "tags": "000110000011010101110110011001011111011101001111100011011110010010101010121212222212222122112112112121211122111211212122112212222111211211211122111111111111111111111111111111111", "positions_angstrom": [[0.76, 0.581, 6.097], [4.452, 4.374, 8.263], [8.65, 3.185, 6.986], [3.831, 1.116, 11.369], [10.095, 5.465, 10.293], [4.683, 7.5, 6.796], [5.706, 1.906, 6.189], [0.191, 9.733, 6.804], [2.17, 0.05, 5.444], [8.631, 1.666, 6.397], [7.312, 6.207, 10.963], [0.09, 6.888, 9.63], [9.533, 9.768, 7.946], [2.318, 4.954, 18.113], [4.379, 6.017, 6.184], [3.807, 10.07, 11.835], [1.183, 1.844, 7.022], [1.637, 10.282, 13.401], [8.884, 6.076, 11.163], [5.97, 8.532, 17.077], [5.341, 3.475, 5.925], [5.633, 10.114, 9.592], [7.277, 4.387, 13.08], [3.704, 10.429, 7.699], [3.813, 7.754, 8.152], [5.356, 1.576, 11.8], [0.529, 4.703, 11.356], [9.352, 4.511, 7.59], [2.787, 3.875, 6.286], [5.498, 2.229, 13.27], [4.206, 8.718, 5.806], [9.916, 3.089, 16.133], [10.231, 9.607, 9.424], [10.257, 1.896, 17.23], [3.54, 1.547, 18.023], [4.995, 5.294, 17.97], [7.197, 1.58, 5.647], [4.331, 7.461, 10.715], [3.204, 4.406, 9.329], [6.763, 4.779, 11.565], [8.646, 0.603, 7.639], [6.647, 5.446, 14.129], [1.56, 3.396, 7.234], [2.054, 3.38, 8.779], [3.196, 7.382, 9.574], [7.026, 0.172, 20.649], [10.092, 7.223, 15.239], [0.485, 8.377, 10.191], [2.065, 8.485, 9.899], [7.62, 7.162, 7.945], [9.89, 1.242, 5.404], [4.726, 0.668, 8.73], [3.336, 3.667, 12.306], [8.937, 0.023, 15.839], [8.622, 8.436, 7.942], [1.146, 8.764, 13.15], [7.036, 6.728, 9.433], [3.733, 1.389, 9.791], [3.718, 4.124, 10.822], [9.582, 4.357, 9.186], [0.354, 4.46, 6.955], [0.255, 8.523, 11.805], [4.675, 0.869, 5.47], [4.265, 4.461, 6.639], [2.793, 2.116, 12.159], [3.661, 10.243, 6.074], [2.581, 5.895, 9.409], [8.454, 5.859, 7.361], [0.49, 6.024, 14.482], [5.608, 1.663, 7.806], [8.869, 4.393, 13.228], [6.298, 7.531, 7.058], [2.246, 5.006, 21.368], [6.484, 1.614, 25.594], [7.694, 1.182, 18.104], [5.046, 1.613, 24.068], [3.636, 3.382, 21.457], [10.302, 5.109, 24.064], [6.159, 10.362, 23.781], [8.929, 5.107, 25.532], [3.633, 6.869, 23.589], [10.296, 1.613, 24.065], [10.374, 4.101, 19.534], [5.044, 8.614, 24.074], [3.631, 10.366, 23.586], [7.632, 10.362, 25.166], [8.891, 3.353, 23.581], [3.406, 6.655, 21.505], [7.634, 6.861, 25.166], [7.635, 3.358, 25.164], [7.525, 5.075, 18.251], [10.043, 6.979, 19.779], [3.673, 8.618, 25.546], [3.494, 6.692, 17.93], [4.566, 6.943, 19.862], [8.885, 6.863, 23.582], [3.499, 10.202, 21.375], [8.777, 10.4, 21.48], [1.232, 8.614, 25.593], [10.001, 5.19, 22.006], [2.382, 6.863, 25.171], [0.396, 3.468, 21.315], [6.168, 3.361, 23.773], [9.92, 1.684, 21.817], [0.256, 8.602, 14.568], [0.437, 5.809, 18.262], [0.918, 3.361, 23.773], [6.49, 5.109, 25.594], [0.817, 8.671, 20.152], [4.353, 8.592, 17.526], [4.649, 7.392, 14.345], [2.384, 3.361, 25.167], [7.128, 6.547, 20.575], [2.306, 8.378, 21.544], [0.911, 6.863, 23.78], [4.835, 8.651, 21.939], [0.909, 10.364, 23.78], [8.904, 6.878, 21.456], [2.38, 10.364, 25.17], [8.925, 8.613, 25.536], [7.74, 8.599, 21.697], [6.221, 8.624, 20.372], [3.675, 1.614, 25.542], [3.64, 3.36, 23.585], [6.096, 5.038, 19.726], [6.16, 6.864, 23.783], [1.238, 5.11, 25.593], [10.296, 8.614, 24.066], [5.051, 5.11, 24.069], [4.465, 3.502, 19.628], [0.855, 9.975, 17.517], [10.179, 8.622, 21.912], [8.881, 10.364, 23.579], [4.874, 5.117, 21.879], [4.592, 1.525, 21.76], [6.485, 8.612, 25.596], [2.083, 10.25, 19.868], [4.649, 10.048, 19.736], [1.232, 1.616, 25.595], [2.535, 7.066, 16.226], [2.92, 10.201, 17.901], [2.012, 2.348, 21.15], [3.678, 5.112, 25.538], [8.925, 1.608, 25.539], [6.991, 2.81, 13.536], [6.331, 7.13, 16.341], [6.668, 7.649, 14.186], [1.898, 7.392, 18.952], [3.831, 3.53, 17.502], [2.827, 10.41, 15.895], [6.021, 9.34, 13.166], [9.373, 0.036, 17.751], [6.938, 1.24, 15.873], [5.501, 8.951, 11.233], [10.24, 7.116, 16.837], [6.857, 8.771, 18.41], [7.037, 3.292, 20.116], [2.412, 7.797, 13.3], [3.901, 4.65, 15.769], [10.263, 4.454, 16.898], [4.659, 3.615, 13.221], [8.278, 3.139, 16.06], [6.504, 4.891, 16.322], [3.959, 9.65, 14.177], [0.28, 4.414, 13.336], [8.583, 7.291, 14.694], [0.252, 2.772, 14.763], [5.12, 1.228, 14.447], [9.703, 9.949, 19.744], [3.071, 6.2, 14.596], [6.802, 7.389, 11.946], [2.387, 4.614, 13.195], [0.757, 0.309, 15.318], [8.57, 3.268, 18.569], [5.729, 2.833, 17.078], [6.113, 9.611, 15.877], [5.777, 1.547, 19.462]]}, "structure_after_r2SCAN": {"cell_angstrom": [10.5, 10.5, 31.0], "elements": "Si O O Si Si Si Si O O Si Si O Si O O O O O O Si O O Si O O O O Si O Si O Si O O O O O O Si O O O Si O Si O Si Si O Si O Si Si O O Si O O O O O O O Si O Si O O O O O O O O O Hf Hf Hf O O O Hf O Hf O Hf O Hf Hf Hf O O O Hf O O Hf Hf O O Hf Hf O O O Hf O O Hf O O Hf O O O O O Hf Hf O O Hf O O Hf O O Hf Hf O O O O O O O O O O O Hf O O O O O Zr O Zr O O Zr Dy Zr O O O O O O O O Dy Dy Zr O O O O Zr O O Dy Dy O O Dy", "tags": "000110000011010101110110011001011111011101001111100011011110010010101010121212222212222122112112112121211122111211212122112212222111211211211122111111111111111111111111111111111", "positions_angstrom": [[0.76, 0.581, 6.097], [4.452, 4.374, 8.263], [8.65, 3.185, 6.986], [3.807, 1.204, 11.357], [10.062, 5.488, 10.288], [4.683, 7.5, 6.796], [5.706, 1.906, 6.189], [0.191, 9.733, 6.804], [2.17, 0.05, 5.444], [8.631, 1.666, 6.397], [7.283, 6.276, 10.965], [0.07, 6.906, 9.628], [9.533, 9.768, 7.946], [2.094, 5.176, 18.071], [4.379, 6.017, 6.184], [3.774, 10.168, 11.852], [1.183, 1.844, 7.022], [1.518, 10.446, 13.355], [8.854, 6.119, 11.148], [5.79, 8.725, 17.065], [5.341, 3.475, 5.925], [5.62, 10.125, 9.603], [7.214, 4.503, 13.115], [3.704, 10.429, 7.699], [3.813, 7.754, 8.152], [5.327, 1.688, 11.778], [0.482, 4.74, 11.371], [9.352, 4.511, 7.59], [2.787, 3.875, 6.286], [5.441, 2.346, 13.245], [4.206, 8.718, 5.806], [9.728, 3.306, 16.157], [10.22, 9.631, 9.421], [10.048, 2.165, 17.31], [3.284, 1.79, 17.987], [4.764, 5.546, 17.963], [7.197, 1.58, 5.647], [4.294, 7.493, 10.731], [3.191, 4.428, 9.314], [6.715, 4.868, 11.588], [8.646, 0.603, 7.639], [6.565, 5.569, 14.139], [1.56, 3.396, 7.234], [2.054, 3.38, 8.779], [3.181, 7.395, 9.568], [6.736, 0.416, 20.628], [10.023, 7.384, 15.214], [0.47, 8.396, 10.185], [2.048, 8.498, 9.888], [7.62, 7.162, 7.945], [9.89, 1.242, 5.404], [4.726, 0.668, 8.73], [3.275, 3.765, 12.301], [8.788, 0.286, 15.816], [8.622, 8.436, 7.942], [1.073, 8.914, 13.131], [7.019, 6.744, 9.422], [3.734, 1.423, 9.769], [3.691, 4.197, 10.819], [9.582, 4.357, 9.186], [0.354, 4.46, 6.955], [0.211, 8.581, 11.788], [4.675, 0.869, 5.47], [4.265, 4.461, 6.639], [2.765, 2.208, 12.139], [3.661, 10.243, 6.074], [2.556, 5.914, 9.371], [8.454, 5.859, 7.361], [0.43, 6.186, 14.46], [5.608, 1.663, 7.806], [8.806, 4.531, 13.27], [6.298, 7.531, 7.058], [1.958, 5.278, 21.318], [6.143, 1.884, 25.568], [7.484, 1.382, 18.1], [4.705, 1.883, 24.042], [3.342, 3.639, 21.429], [9.96, 5.378, 24.038], [5.817, 10.632, 23.755], [8.588, 5.377, 25.506], [3.291, 7.138, 23.563], [9.955, 1.882, 24.039], [10.106, 4.336, 19.522], [4.703, 8.884, 24.048], [3.289, 10.636, 23.56], [7.29, 10.631, 25.14], [8.55, 3.622, 23.555], [3.11, 6.922, 21.479], [7.293, 7.13, 25.14], [7.294, 3.627, 25.138], [7.288, 5.304, 18.256], [9.779, 7.232, 19.752], [3.332, 8.888, 25.52], [3.268, 6.93, 17.955], [4.317, 7.211, 19.864], [8.543, 7.132, 23.555], [3.21, 10.477, 21.338], [8.486, 10.645, 21.442], [0.891, 8.883, 25.567], [9.7, 5.448, 21.979], [2.04, 7.132, 25.144], [0.096, 3.711, 21.316], [5.826, 3.631, 23.747], [9.606, 1.943, 21.785], [0.169, 8.767, 14.541], [0.216, 6.019, 18.277], [0.577, 3.63, 23.747], [6.149, 5.378, 25.568], [0.548, 8.912, 20.135], [4.167, 8.778, 17.491], [4.571, 7.525, 14.336], [2.042, 3.63, 25.141], [6.855, 6.769, 20.59], [2.013, 8.645, 21.534], [0.57, 7.132, 23.754], [4.531, 8.928, 21.913], [0.568, 10.633, 23.754], [8.629, 7.136, 21.427], [2.038, 10.634, 25.144], [8.584, 8.882, 25.51], [7.458, 8.85, 21.658], [5.931, 8.863, 20.356], [3.333, 1.883, 25.516], [3.298, 3.629, 23.559], [5.856, 5.266, 19.719], [5.818, 7.133, 23.756], [0.897, 5.38, 25.567], [9.954, 8.883, 24.04], [4.709, 5.38, 24.043], [4.21, 3.744, 19.613], [0.684, 10.209, 17.471], [9.886, 8.886, 21.884], [8.54, 10.633, 23.553], [4.561, 5.379, 21.865], [4.292, 1.787, 21.739], [6.144, 8.882, 25.57], [1.811, 10.498, 19.837], [4.357, 10.305, 19.68], [0.891, 1.886, 25.569], [2.427, 7.236, 16.183], [2.732, 10.428, 17.892], [1.719, 2.599, 21.152], [3.337, 5.381, 25.512], [8.583, 1.877, 25.513], [6.926, 2.924, 13.555], [6.227, 7.342, 16.325], [6.597, 7.759, 14.183], [1.668, 7.605, 18.974], [3.604, 3.757, 17.503], [2.685, 10.604, 15.879], [5.968, 9.436, 13.178], [9.223, 0.306, 17.731], [6.777, 1.446, 15.893], [5.443, 9.005, 11.261], [10.149, 7.326, 16.814], [6.618, 8.954, 18.434], [6.784, 3.525, 20.11], [2.354, 7.976, 13.305], [3.801, 4.804, 15.741], [10.066, 4.695, 16.871], [4.603, 3.731, 13.209], [8.088, 3.359, 16.076], [6.267, 5.078, 16.329], [3.888, 9.795, 14.215], [0.216, 4.538, 13.358], [8.515, 7.432, 14.672], [0.106, 2.925, 14.821], [5.022, 1.356, 14.413], [9.454, 10.203, 19.716], [2.981, 6.357, 14.575], [6.79, 7.479, 11.93], [2.327, 4.712, 13.196], [0.617, 0.484, 15.259], [8.317, 3.486, 18.554], [5.543, 3.036, 17.155], [5.929, 9.84, 15.906], [5.542, 1.795, 19.406]]}, "notes_on_the_results": {"known_limit": "Where our DFT code holds a lanthanide's 4f shell in the core, it uses pslibrary's PAW files with an added f projector. That projector was set by agreement with VASP, so a repeat in VASP isn't wholly independent. "}, "run_times": ["melt and quench of 2 cells with the learned potential PET-MAD, 64 runs (177 atoms): 2,281 to 5,021 s each on 4 vCPUs (AMD EPYC, Intel Xeon).", "r²SCAN relaxation in our DFT code, 128 runs (177 atoms): 111 to 1,542 s each on 16 vCPUs (AMD EPYC, Intel Xeon).", "HSE06 single point in our DFT code, 4 runs (177 atoms): 526 to 774 s each on 16 vCPUs (AMD EPYC)."]}